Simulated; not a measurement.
{"material": "amorphous Si₃₈Ba₂₈Pb₂₂Te₁₂ oxide", "family": "optical oxide films and glasses", "design": {"base": "Si", "second": "Pb", "second_percent": 22, "third": "Ba", "third_percent": 28, "fourth": "Te", "fourth_percent": 12}, "nominal_atomic_percent": {"Ba": 11.2, "O": 60.0, "Pb": 8.8, "Si": 15.2, "Te": 4.8}, "method": "One cell of this glass, which learned potentials quenched from the melt and DFT then relaxed. One cell's values scatter about the glass's. Springs kept the hot anions from pairing. So fast a quench leaves more disorder than a real glass has, and the composition may really crystallise or unmix. VASP then calculated the cells in r²SCAN+rVV10 at one k-point, without spin. A learned potential proposes how the ions follow a strain or a field, and directions in which it slides are pinned. That can leave one cell's modulus a fifth too high. The moduli are Voigt's averages, an upper bound. Neighbours are counted within 1.32 times the cation's usual distance to its three nearest anions, and their means are over the cations. The mean bond length averages each kind of bond's median. The formation energy is from the elements' crystals and molecules, with no correction. The electrons' responses are plain r²SCAN's. The spectrum is of independent electrons on a finer mesh, with the empty bands raised by HSE06's shift. Tauc's line is fitted where α is 30,000 to 200,000 per cm, and no gap is given where it ends well below the cells' lowest transitions. The index is at 633 nm, from ε∞ in a finite field, with that spectrum's dispersion.", "check_against_measurements": {"summary": "Against measurements on dense films and bulk glasses of oxides and oxynitrides, this method's mean error, and its root-mean-square error in a change, were: density 1% low and 5% (45 cases); Young's modulus 18% low and 21% (29 cases); index 1% high and 3% (34 cases); dielectric constant κ 3% low and 37% (76 cases); Tauc gap 13% low and 23% (31 cases, and 1 with no value). Over amorphous materials of all sorts, they were 1% high and 2% for 50 bond lengths, and 1% high and 13% for 53 coordination numbers. No formation energy or thermal conductivity was compared.", "properties": {"density": {"bar": "met", "least_change_taken_as_resolved": "12%"}, "Young's modulus": {"bar": "missed, with an error in a change of 21% (23% among films), against a bar of 11% and 64% for predicting no change", "least_change_taken_as_resolved": "26%"}, "refractive index": {"bar": "missed, with an error in a change of 4.1% among films, against a bar of 3.5% and 19% for predicting no change", "least_change_taken_as_resolved": "7%"}, "dielectric constant κ": {"bar": "missed, with an error in a change of 37% (45% among films), against a bar of 15% and 90% for predicting no change", "least_change_taken_as_resolved": "57%"}, "Tauc gap": {"bar": "missed, with an error in a change of 23%, against a bar of 9% and 39% for predicting no change", "least_change_taken_as_resolved": "26%"}, "mean bond length": {"bar": "missed, with an error in a change of 2.7% among films, against a bar of 2% and 22% for predicting no change", "least_change_taken_as_resolved": "4%"}, "mean coordination number": {"bar": "missed, with an error in a change of 13% (15% among films), against a bar of 10% and 69% for predicting no change", "least_change_taken_as_resolved": "17%"}}}, "atoms_in_the_cell": {"Ba": 11, "O": 60, "Pb": 9, "Si": 15, "Te": 5}, "density_g_per_cm3": 5.234, "youngs_modulus_gpa": 48.228, "mean_coordination": 5.15, "mean_bond_length_angstrom": 2.292, "formation_energy_ev_per_atom": -2.54, "bulk_modulus_gpa": 42.449, "shear_modulus_gpa": 18.398, "failures": [], "structure_from_the_learned_potential": {"cubic_cell_side_angstrom": 12.005, "positions_angstrom": {"Ba": [[10.192, 8.876, 0.487], [5.316, 5.846, 5.795], [0.42, 5.842, 3.494], [11.824, 9.058, 7.347], [0.189, 2.002, 9.318], [4.899, 10.749, 7.073], [1.013, 6.453, 11.029], [5.343, 8.163, 11.271], [8.755, 1.548, 11.663], [11.541, 0.374, 1.689], [9.304, 5.772, 6.335]], "O": [[1.799, 9.157, 5.423], [6.105, 5.899, 3.365], [7.303, 3.944, 5.9], [4.395, 8.749, 4.875], [3.751, 1.316, 2.763], [4.299, 8.871, 8.854], [11.098, 7.593, 5.044], [3.487, 0.687, 8.127], [7.639, 9.473, 7.558], [9.246, 10.578, 9.389], [2.415, 3.72, 8.328], [4.843, 3.2, 5.837], [6.74, 1.386, 6.575], [1.695, 8.279, 8.888], [4.699, 11.823, 10.277], [6.601, 2.024, 4.082], [10.231, 3.044, 1.339], [6.681, 11.76, 0.02], [5.818, 5.679, 0.237], [7.139, 0.789, 9.672], [11.299, 10.02, 3.718], [10.766, 0.29, 10.79], [2.419, 1.176, 10.573], [0.543, 7.71, 1.429], [2.771, 6.745, 4.357], [2.667, 8.599, 11.872], [10.553, 7.128, 10.681], [2.861, 4.422, 10.996], [10.737, 4.133, 4.961], [8.071, 4.483, 11.262], [0.304, 4.861, 1.064], [4.5, 8.058, 2.007], [7.416, 7.604, 5.642], [4.605, 2.436, 9.877], [9.091, 5.598, 9.182], [3.576, 11.979, 5.092], [4.101, 10.67, 2.755], [8.211, 8.132, 9.86], [3.285, 7.467, 6.829], [7.248, 3.815, 1.592], [9.53, 8.251, 2.969], [11.092, 1.362, 4.111], [10.754, 4.251, 10.983], [6.969, 9.402, 1.166], [9.335, 9.479, 5.419], [0.773, 10.373, 0.621], [9.03, 11.247, 1.102], [6.881, 11.69, 2.602], [9.187, 2.986, 9.373], [9.97, 7.646, 8.01], [3.438, 6.41, 9.296], [8.174, 6.351, 1.177], [11.506, 11.663, 8.327], [1.295, 3.265, 4.42], [11.571, 9.782, 10.167], [6.847, 10.257, 5.267], [0.365, 2.449, 11.995], [1.732, 11.689, 3.161], [6.695, 10.196, 9.873], [8.876, 5.694, 3.718]], "Pb": [[8.007, 0.113, 4.61], [4.367, 5.773, 2.087], [5.752, 1.699, 1.994], [1.786, 10.234, 10.313], [2.988, 2.062, 6.225], [2.553, 2.604, 0.355], [6.94, 2.667, 8.521], [8.832, 3.453, 3.255], [0.705, 11.176, 5.008]], "Si": [[3.182, 7.798, 8.459], [10.796, 11.128, 9.674], [7.816, 9.132, 5.945], [9.309, 4.355, 10.206], [8.027, 9.588, 9.12], [6.301, 11.687, 10.441], [3.755, 1.054, 9.666], [3.305, 11.972, 3.499], [11.411, 3.704, 0.456], [2.92, 8.034, 5.289], [7.465, 10.922, 1.272], [10.374, 8.795, 4.266], [6.366, 2.655, 5.581], [9.552, 7.175, 9.463], [7.278, 5.062, 0.584]], "Te": [[3.82, 4.36, 9.369], [7.788, 7.024, 3.002], [11.796, 2.623, 5.302], [1.813, 9.09, 1.526], [5.329, 9.274, 3.206]]}}, "structure_relaxed_by_dft": {"cubic_cell_side_angstrom": 11.962, "positions_angstrom": {"Ba": [[10.268, 9.067, 0.604], [5.528, 6.173, 6.14], [0.255, 5.938, 3.495], [0.051, 8.948, 7.34], [0.195, 1.822, 9.236], [4.554, 10.49, 7.187], [0.785, 6.471, 11.081], [5.422, 7.871, 11.246], [8.854, 1.448, 11.545], [11.567, 0.384, 1.765], [9.386, 5.877, 6.371]], "O": [[1.659, 8.889, 4.963], [6.183, 5.78, 3.543], [7.375, 4.12, 6.129], [4.377, 8.577, 4.784], [3.937, 1.304, 3.518], [4.757, 7.554, 8.528], [10.925, 7.763, 5.086], [2.974, 0.462, 8.114], [7.886, 9.62, 7.584], [9.261, 10.31, 9.799], [1.966, 3.547, 7.998], [4.836, 3.657, 5.685], [6.472, 1.642, 6.532], [2.459, 8.953, 8.5], [4.723, 11.888, 9.958], [6.667, 2.417, 4.083], [10.234, 2.98, 1.329], [6.553, 11.874, 11.929], [5.801, 5.466, 0.179], [7.217, 0.791, 9.557], [11.222, 10.038, 3.495], [10.945, 0.025, 10.892], [2.5, 1.23, 10.618], [0.582, 7.683, 1.5], [2.782, 6.599, 4.015], [2.702, 8.485, 11.83], [10.267, 7.151, 10.917], [2.513, 4.327, 10.652], [10.874, 4.149, 5.112], [8.115, 4.36, 11.22], [0.383, 4.777, 1.138], [4.634, 7.954, 2.009], [7.525, 7.771, 5.659], [4.379, 2.518, 9.268], [9.136, 5.549, 9.17], [3.337, 11.384, 5.198], [4.216, 10.653, 2.698], [8.013, 7.973, 9.728], [3.024, 7.264, 6.548], [7.319, 3.669, 1.587], [9.424, 8.251, 2.931], [11.08, 1.434, 4.17], [10.8, 4.3, 10.996], [6.597, 9.634, 1.321], [9.231, 9.767, 5.23], [0.868, 10.298, 0.703], [8.857, 11.226, 1.099], [6.83, 0.045, 2.603], [9.343, 2.921, 9.343], [10.132, 7.656, 8.199], [2.374, 6.291, 8.883], [8.093, 6.235, 1.208], [11.298, 11.423, 8.3], [1.423, 3.105, 4.583], [11.774, 9.544, 10.087], [6.699, 10.407, 5.468], [0.393, 2.397, 11.938], [1.823, 11.668, 3.076], [6.632, 10.154, 9.855], [8.959, 5.694, 3.733]], "Pb": [[7.834, 0.32, 4.811], [4.308, 5.685, 2.402], [5.59, 1.951, 2.141], [1.919, 10.348, 10.432], [3.206, 2.073, 5.863], [2.558, 2.75, 0.288], [6.885, 2.778, 8.522], [8.895, 3.422, 3.278], [0.776, 11.02, 4.921]], "Si": [[3.186, 7.545, 8.185], [10.844, 10.857, 9.734], [7.821, 9.323, 5.961], [9.37, 4.294, 10.177], [8.007, 9.52, 9.176], [6.287, 11.71, 10.319], [3.61, 1.075, 9.443], [3.361, 11.762, 3.632], [11.423, 3.655, 0.475], [2.888, 7.876, 5.002], [7.271, 11.115, 1.303], [10.253, 8.918, 4.184], [6.327, 3.005, 5.577], [9.474, 7.137, 9.552], [7.263, 4.92, 0.564]], "Te": [[3.299, 4.394, 8.944], [7.749, 6.912, 3.019], [11.817, 2.577, 5.437], [1.911, 8.995, 1.553], [5.442, 9.227, 3.137]]}}, "run_times": ["melt and quench on the learned potential PET-MAD-S 1.6 (with VASP's single points, to correct its pressure), 5 runs (97 to 100 atoms): 6,519 to 19,720 s each on 4 vCPUs (Intel Xeon).", "r²SCAN+rVV10 relaxation in VASP, 6 runs (97 to 100 atoms): 427 to 1,827 s each on 16 vCPUs (AMD EPYC, Intel Xeon).", "r²SCAN response to a field in VASP, 4 runs (97 to 100 atoms): 1,502 to 2,078 s each on 16 vCPUs (AMD EPYC).", "r²SCAN+rVV10 force constants in VASP, 3 runs (97 to 100 atoms): 610 to 1,452 s each on 16 vCPUs (AMD EPYC, Intel Xeon).", "r²SCAN+rVV10 elastic constants in VASP, 6 runs (97 to 100 atoms): 884 to 1,965 s each on 16 vCPUs (AMD EPYC).", "HSE06 levels in VASP, 4 runs (97 to 100 atoms): 234 to 389 s each on 16 vCPUs (AMD EPYC).", "r²SCAN optical spectrum in VASP, 4 runs (97 to 100 atoms): 706 to 802 s each on 16 vCPUs (AMD EPYC, Intel Xeon).", "r²SCAN response to a field in VASP (again, by damped steps, as the Born charges had missed their sum rule), with no result: 4,064 s on 16 vCPUs (AMD EPYC).", "r²SCAN response to a field in VASP (again, by damped steps, as the Born charges had missed their sum rule) (98 atoms): 1,766 s on 16 vCPUs (AMD EPYC).", "melt and quench on the learned potential PET-MAD-S 1.6 (100 atoms): 4,331 s on 4 vCPUs (Intel Xeon)."]}